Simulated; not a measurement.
{"material": "amorphous Ge₀.₇Hf₀.₃O₂ on monolayer MoTe₂", "family": "amorphous insulators on monolayer channels", "design": {"channel": "MoTe2", "host": "Ge", "guest": "Hf", "share": 0.3, "nitrogen": 0}, "what": "one cell of amorphous Ge₀.₇Hf₀.₃O₂", "formula": "Hf11Ge26O74", "method": "Quenched from the melt with the learned potential PET-MAD, which also gave the vibrations, and relaxed with its cell in r²SCAN (our DFT code). The gap with vibrations is from one snapshot, so its difference from the gap at rest is noisy. A gap is at Γ. It passes over one filled level for every 20 anions, and up to as many empty ones that are spread over fewer than ten atoms. The optical permittivity is from r²SCAN in VASP.", "check_against_measurements": {"summary": "This method failed its check, against 20 barriers for holes by photoemission on MoS₂ and WS₂ of one or more layers. A change of insulator was 1.31 eV off (root mean square), where 0.5 was allowed and predicting no change gives 1.28. The values were 1.0 eV off, and the worst, one each of TiO₂ and ZnO, 2.5 eV. Three changes of channel on silica were 0.95 eV off, against 0.57. Six conduction edges by internal photoemission were from 0.4 eV too low to 1.4 eV too high. These figures are from before hydrogen was tethered to the anions in the melt. The channel's gap, which the barrier for electrons subtracts, is unchecked, as are the density, the permittivity and the bonds.", "properties": {}}, "caveats": ["By our own rule, a cell is partly crystallised if its cations' strongest Bragg peak is over half a perfect crystal's. Glassy ones have 0.15 to 0.4 of it, and some lie between.", "The hybrid's gaps of these glasses can miss those of real films by about 2 eV either way. Silica's is 9.9 eV against a measured 8.9 (Afanas'ev and Stesmans, 2000)."], "quench_ps": 14.7, "partly_crystallised": false, "density_g_cm3": 4.514, "optical_permittivity_zz": 2.724, "gap_ev": {"r2scan": 3.73, "hse06": 4.86, "dielectric_dependent_pbe0": 6.804, "dielectric_dependent_pbe0_with_vibrations": 6.725}, "cations": {"Ge": {"anions_around": 4.038, "median_bond_angstrom": 1.751}, "Hf": {"anions_around": 5.727, "median_bond_angstrom": 2.059}}, "largest_force_left_ev_angstrom": 0.048, "structure_from_learned_potential": {"lattice_angstrom": [[12.29, 0.0, 0.0], [0.0, 12.29, 0.0], [0.0, 0.0, 12.29]], "sites_fractional": [["O", 0.8469, 0.6484, 0.6788], ["Ge", 0.4735, 0.8432, 0.3917], ["O", 0.46, 0.9886, 0.0559], ["O", 0.9406, 0.7966, 0.5276], ["Ge", 0.9967, 0.3869, 0.0483], ["O", 0.6732, 0.2779, 0.3231], ["Ge", 0.8544, 0.9597, 0.3455], ["O", 0.1773, 0.6822, 0.8524], ["O", 0.0415, 0.9277, 0.1142], ["Ge", 0.7592, 0.3189, 0.0448], ["O", 0.3986, 0.5585, 0.1887], ["O", 0.7941, 0.0638, 0.2732], ["O", 0.7706, 0.7798, 0.8827], ["Hf", 0.2906, 0.6789, 0.2093], ["O", 0.5292, 0.1374, 0.2001], ["O", 0.3201, 0.8534, 0.9279], ["O", 0.2276, 0.0352, 0.0071], ["Hf", 0.6867, 0.4535, 0.2791], ["Ge", 0.5509, 0.7228, 0.161], ["O", 0.3816, 0.3199, 0.8227], ["O", 0.2196, 0.9896, 0.3937], ["Ge", 0.8031, 0.8346, 0.546], ["Ge", 0.0552, 0.8541, 0.5893], ["O", 0.1973, 0.5632, 0.2684], ["Hf", 0.7274, 0.5535, 0.576], ["O", 0.7469, 0.7141, 0.4879], ["O", 0.4198, 0.7505, 0.1281], ["O", 0.3736, 0.1098, 0.6031], ["Ge", 0.3318, 0.9399, 0.0418], ["Ge", 0.5381, 0.238, 0.2945], ["O", 0.2036, 0.1854, 0.4395], ["O", 0.0591, 0.4004, 0.3361], ["O", 0.1717, 0.8115, 0.523], ["O", 0.2878, 0.3555, 0.2513], ["O", 0.8328, 0.3864, 0.3131], ["Hf", 0.8246, 0.2229, 0.2593], ["O", 0.5507, 0.2034, 0.727], ["Hf", 0.0878, 0.1116, 0.3593], ["O", 0.0444, 0.7549, 0.6983], ["Ge", 0.716, 0.4348, 0.8244], ["O", 0.1448, 0.5421, 0.6594], ["Ge", 0.1337, 0.8304, 0.1544], ["Ge", 0.102, 0.0035, 0.7675], ["O", 0.702, 0.4245, 0.1157], ["O", 0.0244, 0.1284, 0.008], ["O", 0.0023, 0.5336, 0.8025], ["O", 0.0884, 0.1419, 0.79], ["Hf", 0.5462, 0.8235, 0.667], ["Ge", 0.5175, 0.2828, 0.8405], ["O", 0.2203, 0.2459, 0.9584], ["O", 0.5162, 0.376, 0.2414], ["O", 0.6274, 0.6162, 0.2246], ["O", 0.0175, 0.3331, 0.917], ["Ge", 0.4784, 0.084, 0.6941], ["O", 0.779, 0.9501, 0.4709], ["O", 0.5251, 0.784, 0.5076], ["O", 0.4495, 0.2181, 0.3993], ["O", 0.1721, 0.7092, 0.0953], ["O", 0.6648, 0.5181, 0.4327], ["O", 0.954, 0.1989, 0.3444], ["O", 0.7424, 0.8457, 0.6737], ["O", 0.0363, 0.6074, 0.4585], ["O", 0.3868, 0.3846, 0.0406], ["Ge", 0.2162, 0.8505, 0.3929], ["O", 0.8816, 0.4979, 0.5369], ["O", 0.8223, 0.8324, 0.2864], ["Ge", 0.1647, 0.4284, 0.2501], ["Ge", 0.3935, 0.4194, 0.1791], ["Ge", 0.6544, 0.8452, 0.9431], ["O", 0.4391, 0.9769, 0.3984], ["O", 0.1185, 0.3993, 0.1152], ["O", 0.1371, 0.7847, 0.2929], ["O", 0.6786, 0.9757, 0.9881], ["O", 0.6365, 0.6608, 0.6874], ["O", 0.3916, 0.8172, 0.7035], ["Ge", 0.1508, 0.5503, 0.7998], ["Hf", 0.7313, 0.71, 0.3254], ["Ge", 0.7491, 0.7197, 0.7576], ["Hf", 0.9992, 0.6027, 0.609], ["O", 0.7235, 0.4343, 0.6849], ["O", 0.6414, 0.7621, 0.0603], ["O", 0.7837, 0.3363, 0.9054], ["O", 0.2247, 0.9482, 0.7298], ["O", 0.8954, 0.3051, 0.1106], ["O", 0.5796, 0.4119, 0.854], ["O", 0.4176, 0.0314, 0.8143], ["O", 0.726, 0.1931, 0.1018], ["O", 0.5728, 0.8021, 0.2901], ["O", 0.9924, 0.9748, 0.3778], ["Ge", 0.3006, 0.3589, 0.9315], ["Ge", 0.9157, 0.5798, 0.9081], ["Ge", 0.0652, 0.7694, 0.8436], ["Hf", 0.3449, 0.1065, 0.4488], ["O", 0.1373, 0.1195, 0.2086], ["O", 0.8314, 0.5897, 0.2956], ["O", 0.029, 0.9818, 0.644], ["O", 0.5487, 0.2084, 0.9558], ["O", 0.9332, 0.5131, 0.0311], ["O", 0.0562, 0.9093, 0.8681], ["Ge", 0.091, 0.2115, 0.914], ["Ge", 0.3447, 0.9086, 0.7994], ["O", 0.5603, 0.9811, 0.6434], ["O", 0.267, 0.8916, 0.1623], ["Ge", 0.1126, 0.0529, 0.089], ["O", 0.2219, 0.4695, 0.8889], ["Hf", 0.5861, 0.0919, 0.0557], ["Hf", 0.9404, 0.4991, 0.3811], ["O", 0.7772, 0.5624, 0.8677], ["O", 0.9617, 0.7137, 0.9237], ["O", 0.567, 0.8274, 0.8342], ["O", 0.3403, 0.7763, 0.3574]]}, "structure_after_r2scan": {"lattice_angstrom": [[12.392, -0.023, -0.473], [-0.023, 12.265, -0.331], [-0.473, -0.331, 12.215]], "sites_fractional": [["O", 0.8573, 0.6459, 0.6882], ["Ge", 0.4655, 0.8334, 0.39], ["O", 0.4638, 0.9806, 0.0606], ["O", 0.9439, 0.7954, 0.507], ["Ge", 0.9789, 0.3795, 0.0445], ["O", 0.6649, 0.2852, 0.3272], ["Ge", 0.8412, 0.9767, 0.3614], ["O", 0.1884, 0.6605, 0.8562], ["O", 0.0494, 0.9362, 0.0927], ["Ge", 0.7288, 0.3064, 0.0311], ["O", 0.3742, 0.5364, 0.1499], ["O", 0.7762, 0.0844, 0.3002], ["O", 0.7692, 0.7882, 0.8964], ["Hf", 0.2857, 0.6692, 0.1814], ["O", 0.5237, 0.1488, 0.1866], ["O", 0.3206, 0.8678, 0.9172], ["O", 0.2407, 0.0507, 0.0236], ["Hf", 0.6634, 0.4498, 0.2707], ["Ge", 0.5509, 0.7211, 0.1566], ["O", 0.3877, 0.3085, 0.8295], ["O", 0.2191, 0.9803, 0.4022], ["Ge", 0.8244, 0.8516, 0.5557], ["Ge", 0.0694, 0.8184, 0.574], ["O", 0.1906, 0.5697, 0.251], ["Hf", 0.7308, 0.5721, 0.5759], ["O", 0.7439, 0.737, 0.5014], ["O", 0.4185, 0.7325, 0.1151], ["O", 0.3977, 0.1, 0.608], ["Ge", 0.3318, 0.941, 0.0458], ["Ge", 0.5318, 0.2361, 0.2995], ["O", 0.2072, 0.1794, 0.4574], ["O", 0.0485, 0.4184, 0.324], ["O", 0.1824, 0.786, 0.5054], ["O", 0.2749, 0.3607, 0.2642], ["O", 0.8169, 0.4001, 0.3075], ["Hf", 0.8181, 0.2317, 0.2567], ["O", 0.5694, 0.2125, 0.7341], ["Hf", 0.086, 0.1132, 0.3641], ["O", 0.064, 0.7284, 0.6868], ["Ge", 0.712, 0.4466, 0.82], ["O", 0.1444, 0.4947, 0.6756], ["Ge", 0.1311, 0.833, 0.1387], ["Ge", 0.1088, 0.9957, 0.764], ["O", 0.6739, 0.4095, 0.1117], ["O", 0.0335, 0.1464, 0.0227], ["O", 0.0079, 0.52, 0.8123], ["O", 0.0292, 0.1089, 0.7925], ["Hf", 0.5341, 0.824, 0.6742], ["Ge", 0.5271, 0.2983, 0.8419], ["O", 0.2009, 0.2282, 0.8896], ["O", 0.4979, 0.3757, 0.2543], ["O", 0.6276, 0.6127, 0.2148], ["O", 0.994, 0.3251, 0.9092], ["Ge", 0.5052, 0.0853, 0.704], ["O", 0.7964, 0.9739, 0.4978], ["O", 0.5061, 0.7773, 0.5124], ["O", 0.4469, 0.2056, 0.3966], ["O", 0.1598, 0.7094, 0.0725], ["O", 0.6732, 0.5491, 0.4175], ["O", 0.963, 0.2089, 0.3215], ["O", 0.8151, 0.8638, 0.6973], ["O", 0.0419, 0.595, 0.4858], ["O", 0.3641, 0.3182, 0.0563], ["Ge", 0.2147, 0.8409, 0.3828], ["O", 0.8717, 0.4964, 0.5342], ["O", 0.7924, 0.8497, 0.3054], ["Ge", 0.1532, 0.4336, 0.2439], ["Ge", 0.3727, 0.4013, 0.1787], ["Ge", 0.6502, 0.8437, 0.95], ["O", 0.4373, 0.969, 0.3977], ["O", 0.1076, 0.3768, 0.111], ["O", 0.1227, 0.7941, 0.2745], ["O", 0.6728, 0.9789, 0.9942], ["O", 0.6547, 0.6938, 0.6865], ["O", 0.381, 0.8556, 0.6964], ["Ge", 0.157, 0.5227, 0.8155], ["Hf", 0.7297, 0.7099, 0.3356], ["Ge", 0.7771, 0.744, 0.7606], ["Hf", 0.0017, 0.5689, 0.628], ["O", 0.7104, 0.4544, 0.6788], ["O", 0.6397, 0.7686, 0.0676], ["O", 0.768, 0.3402, 0.8993], ["O", 0.2443, 0.0247, 0.7653], ["O", 0.8729, 0.3145, 0.102], ["O", 0.5747, 0.4333, 0.8439], ["O", 0.4563, 0.0484, 0.8327], ["O", 0.7255, 0.1835, 0.1037], ["O", 0.5635, 0.792, 0.2955], ["O", 0.9821, 0.9883, 0.3759], ["Ge", 0.2949, 0.3292, 0.928], ["Ge", 0.9245, 0.5796, 0.911], ["Ge", 0.0831, 0.7525, 0.8367], ["Hf", 0.3461, 0.0989, 0.4541], ["O", 0.1531, 0.1107, 0.225], ["O", 0.8545, 0.6228, 0.3032], ["O", 0.0629, 0.9511, 0.6309], ["O", 0.5835, 0.2393, 0.962], ["O", 0.9491, 0.5199, 0.0353], ["O", 0.09, 0.8923, 0.8574], ["Ge", 0.0649, 0.2034, 0.9012], ["Ge", 0.3546, 0.9431, 0.8073], ["O", 0.5839, 0.9747, 0.6637], ["O", 0.2705, 0.8808, 0.1541], ["Ge", 0.1231, 0.0624, 0.0931], ["O", 0.2329, 0.4569, 0.9154], ["Hf", 0.5771, 0.0951, 0.0459], ["Hf", 0.9334, 0.5101, 0.3805], ["O", 0.785, 0.5657, 0.8733], ["O", 0.9671, 0.7162, 0.9021], ["O", 0.5535, 0.8243, 0.8415], ["O", 0.3341, 0.7667, 0.34]]}, "run_times": ["r²SCAN and HSE06 on the channel in our DFT code, 2 runs (3 to 12 atoms): 17 to 235 s each on 16 vCPUs (AMD EPYC, Intel Xeon).", "melt, quench and vibrations of the glass with PET-MAD, 6 runs (111 atoms): 2,242 to 2,909 s each on 4 vCPUs (AMD EPYC).", "r²SCAN relaxation of the glass in our DFT code, 6 runs (111 atoms): 162 to 898 s each on 16 vCPUs (AMD EPYC).", "levels of the glass in our DFT code, once with HSE06 and twice with dielectric-dependent PBE0, 6 runs (111 atoms): 508 to 974 s each on 16 vCPUs (AMD EPYC).", "melt and quench of the film with PET-MAD, 16 runs (162 atoms): 1,627 to 1,963 s each on 4 vCPUs (AMD EPYC, Intel Xeon).", "relaxation of the sheet on the film with PET-MAD and D3, 16 runs (198 atoms): 439 to 811 s each on 4 vCPUs (AMD EPYC, Intel Xeon).", "r²SCAN+rVV10 relaxation of the stack in our DFT code, 16 runs (198 atoms): 137 to 409 s each on 16 vCPUs (AMD EPYC)."]}